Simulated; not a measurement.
{"formula": "AuInCl4", "space_group": "I-4", "property": "spin–orbit splittings at the band edges", "method": {"name": "r²SCAN with spin–orbit coupling", "program": "dft", "known_error": "In our tests on 11 semiconductors with no atom heavier than tellurium, r²SCAN's split-off energies were typically 5% under the measured ones (in Carrier and Wei, arXiv:cond-mat/0403409), while its gaps are usually too narrow, and its spin splittings have had only one test against measurement (Sakano et al., arXiv:1205.3005)."}, "notes": ["The bands, and so the gap, were made self-consistent with spin–orbit coupling, with no atom moved.", "Coordinates of k are in the reciprocal axes of the conventional cell.", "The remaining notes are on the crystal's structure and ground state.", "In our tests on compounds of Rh, Ir, Pd, Pt or Au with oxygen or a halogen, the gap in r²SCAN+rVV10 was typically 30 to 50% narrower than HSE06's, which may itself be too wide.", "With spin–orbit coupling a gap in r²SCAN+rVV10 is usually too narrow, so it needn't be nearer the real one than the gap without."], "values": {"r²SCAN_gap_without_the_coupling_eV": 1.98, "r²SCAN_gap_with_the_coupling_eV": 1.68, "valence_top_at": "near k = (0.54, 0.46, 0)", "conduction_bottom_at": "Γ", "valence_split_off_energy_eV": 0.24, "valence_spin_splitting_meV": 20, "valence_spin_splitting_coefficient_α_eV_Å": 0.15, "conduction_spin_splitting_meV": 0, "conduction_spin_splitting_coefficient_α_eV_Å": "under 0.05"}, "structure": {"cell": {"a": 5.472, "c": 10.893}, "sites": [["Au", "2a", 0, 0, 0], ["In", "2c", 0, 0.5, 0.25], ["Cl", "8g", 0.281, 0.2703, 0.1285]], "relaxed_in": "r²SCAN+rVV10", "starting_structure": "a guess, made by putting other elements into a structure that a learned potential had relaxed, and scaling its cell"}, "ground_state": {"method": "r²SCAN+rVV10", "program": "dft", "energy_above_hull_meV_per_atom": 203, "magnetic_order": "none"}, "notes_on_the_results": {"notes": ["Without the coupling, the valence edge at the zone-boundary point k = (0.5, 0.5, 0) has three levels within 196 meV. With it, the second pair of levels there lies 221 meV lower than the first, and the third 329 meV lower. That fits one threefold level which the crystal field has split, with a split-off energy of 240 meV, though the levels' orbitals weren't examined. The coupling has the reverse of its sign in p orbitals, so papers often give this energy a minus sign.", "Without the coupling, the conduction edge isn't a threefold level that lies clear of the other bands, so it gets no split-off energy.", "Spins at the valence edge: the band's two branches lie 20 meV apart. The edge lies 0.068 Å⁻¹ from the zone-boundary point k = (0.5, 0.5, 0), where time reversal makes them meet, and 5.0 meV higher than the band there. Near that point they part by 2αk, with a linear coefficient α of 0.15 eV Å along [1 −1 0], 0.08 along [0 0 1], and under 0.05 at right angles to both. The spins mix Rashba's pattern with a radial one. Their component along any one axis makes up at most 73% of their squared length, with each direction of k weighted by its splitting squared. Rashba's pattern makes up 26% of the spins' squared length, with the same weights.", "Spins at the conduction edge: the band's two branches lie within 1 meV of each other. Near Γ they have no splitting that is linear in k, or one with a coefficient under 0.05 eV Å. The fit gives about 0.010, which is too small to be resolved here."]}, "run_times": {"this_property": ["r²SCAN single point, 2 runs (6 atoms): 8 s (75 k-points) and 11 s (245 k-points) on 4 vCPUs (Intel Xeon).", "r²SCAN single point with band energies, 2 runs (6 atoms, 75 k-points): 8 s (bands at 8 k-points) and 14 s (bands at 81 k-points) on 4 vCPUs (Intel Xeon).", "r²SCAN+SOC single point with band energies (6 atoms, 75 k-points, with a search for the band edges over many further k-points): 23 s on 16 vCPUs (Intel Xeon).", "Together these used 8.9 vCPU-minutes."]}}